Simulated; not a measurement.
{"formula": "Mg30FeCrO32", "space_group": "Pmmm", "property": "barrier to an ion's migration", "of": {"ion": "O", "charge": -2, "mechanism": "vacancy", "path": "the easiest"}, "method": {"name": "r²SCAN+U (U = 2.5 eV on Fe and 1 eV on Cr) in a supercell, on paths from nudged elastic bands in the learned potential PET-OMat", "program": "The DFT code, with UPET 0.3.1 and ASE 3.30 for the paths", "known_error": "For doubly charged ions in magnets we have compared only two barriers with measurements, and r²SCAN+U was within the measured range for Co in CoO, and 0.4 eV above it for Ni in NiO, where half of that came from a saddle that ended in a higher electronic state."}, "notes": ["The search ran in the learned potential PET-OMat, in a supercell of 64 atoms that repeats every 8.4 Å, with the crystal's lattice held. The vacancy is made by removing O²⁻, against a uniform background charge.", "The remaining notes are on the crystal's structure and ground state.", "In our tests on oxides, the gap in r²SCAN with a U missed measured ones by 0.5 eV on average, and was about as often too wide as too narrow.", "r²SCAN+U can choose the wrong magnetic order, or give one to a crystal that really has none.", "With a U, an order of the d orbitals can distort a crystal far more than it really does."], "caution": "Some of these results are doubtful; see the notes after them.", "structure": {"cell": {"a": 8.384, "b": 8.439, "c": 8.48}, "sites": [["Mg", "1a", 0, 0, 0], ["Mg", "1b", 0.5, 0, 0], ["Mg", "1c", 0, 0, 0.5], ["Mg", "1d", 0.5, 0, 0.5], ["Mg", "1e", 0, 0.5, 0], ["Mg", "1h", 0.5, 0.5, 0.5], ["Mg", "4u", 0, 0.25, 0.2485], ["Mg", "4v", 0.5, 0.2504, 0.2498], ["Mg", "4w", 0.2501, 0, 0.25], ["Mg", "4x", 0.2492, 0.5, 0.2493], ["Mg", "4y", 0.2501, 0.2484, 0], ["Mg", "4z", 0.2501, 0.2485, 0.5], ["Fe", "1f", 0.5, 0.5, 0], ["Cr", "1g", 0, 0.5, 0.5], ["O", "2i", 0.2495, 0, 0], ["O", "2j", 0.2505, 0, 0.5], ["O", "2k", 0.2523, 0.5, 0], ["O", "2l", 0.2466, 0.5, 0.5], ["O", "2m", 0, 0.2482, 0], ["O", "2n", 0, 0.2448, 0.5], ["O", "2o", 0.5, 0.243, 0], ["O", "2p", 0.5, 0.2501, 0.5], ["O", "2q", 0, 0, 0.2497], ["O", "2r", 0, 0.5, 0.2364], ["O", "2s", 0.5, 0, 0.2511], ["O", "2t", 0.5, 0.5, 0.258], ["O", "8A", 0.25, 0.2505, 0.2501]], "relaxed_in": "r²SCAN+U (U = 2.5 eV on Fe and 1 eV on Cr)", "starting_structure": "a calculated one from the Materials Project"}, "values": {"barrier_eV": null}, "ground_state": {"method": "r²SCAN+U", "program": "dft", "energy_above_hull_meV_per_atom": 30, "magnetic_order": "ferrimagnetic"}, "notes_on_the_results": {"notes": ["Those differ slightly, which adds to the error of any difference between the runs, and can by itself fail a check.", "No barrier is given, since with the charge of O as a simple ion, the vacancy's supercell has an empty level that is no higher than the top of the crystal's valence band, so the vacancy wouldn't keep that charge in r²SCAN+U.", "As the potential relaxes it in this supercell, without DFT, the vacancy is lowest at O6. It is 0.12 eV higher at O10, 0.14 eV higher at O4, 0.30 eV higher at O3 and 0.36 eV higher at O7. In r²SCAN+U, O7 is the lowest, and O12 is 0.12 eV higher, O3 is 0.33 eV higher, O6 is 0.82 eV higher, O10 is 0.83 eV higher and O4 is 0.85 eV higher.", "Energies are counted from the vacancy's lowest form, and the potential's values, in the same supercell, are in brackets. Those values and all of the potential's other figures below come from structures that the potential relaxed and DFT didn't. The potential's figures are counted from its own lowest form, which it puts 0.36 eV below the one that is lowest in r²SCAN+U. The vacancy's hops calculated in r²SCAN+U are one from O12 to O4, of 2.95 Å along ⟨101⟩, with its saddle at 3.26 eV (3.69); one from O4 to O13, of 2.99 Å along ⟨011⟩, at 3.71 eV (4.29); one from O6 to O13, of 2.98 Å along ⟨101⟩, at 3.73 eV (4.31).", "The potential's own energies, on structures that it relaxed and DFT didn't, give 4.31 eV in this supercell. Taken as they stand, DFT's give a path along a at 3.73 eV. That figure fails a check, so it may be far off, and doesn't count as a value.", "In the supercell the potential has 4.31 eV for the saddle that limits its own easiest path, and on the same structures, with no atom moved, a second potential, MACE-MPA-0, has 3.49 eV.", "The remaining notes are on the crystal's structure and ground state.", "The crystal's relaxation began in space group P4/mmm with 64 atoms in the primitive cell, and didn't keep that symmetry.", "The lowest calculated mixture of competing phases rests on the fitted energy of Fe, with which that metal's compounds are usually off by 0.1 eV for each of its atoms, and seldom by over 0.3. Alloys and other metal-rich compounds of Fe are left out in r²SCAN+U, and one of them might lower the mixture."]}, "run_times": {"this_property": ["The learned potential PET-OMat, relaxations and nudged elastic bands for a vacancy's hops, then single points of the smaller cell in MACE-MPA-0 (63 atoms, at least 36 paths, minima and saddles relaxed again with 255 atoms): 12 min on 16 vCPUs (AMD EPYC).", "The learned potential PET-OMat, finite-difference Hessian to precondition DFT's steps, 9 runs (63 atoms): 33 to 47 s each on 4 vCPUs (AMD EPYC), summing to 6.4 min.", "r²SCAN+U single point, 30 runs (63 atoms, 1 k-point, spin-polarised, charged cell): 25 to 77 s each on 4 vCPUs, summing to 26 min.", "r²SCAN+U single point, 9 runs (63 atoms, 1 k-point, spin-polarised, charged cell): 51 s to 9.1 min each on 4 vCPUs, summing to 23 min.", "Together these used 6.9 vCPU-hours."]}}